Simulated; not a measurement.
{"formula": "Mg2Pt", "space_group": "I4/mcm", "property": "surface energy and work function", "of": {"face": "(1 0 0)", "terminations": ["Mg, with Mg at 0.85 Å beneath it as cut", "Pt, with Mg at 1.16 Å beneath it as cut"]}, "method": {"name": "r²SCAN on a slab", "program": "dft", "known_error": "In our r²SCAN tests, work functions were 0.2 eV too low on average and up to 0.7 (37 faces of 16 crystals), and five elements' mean surface energies within 21% of measurement; compounds' are untested."}, "notes": ["The surface stress is rough: in our test on one face of a metal, it went from 0.8 to 1.9 N/m with the mesh and the thickness.", "The cut breaks 22.5 Mg–Pt (2.71 Å) and 16.8 Mg–Mg (3.27 Å) bonds per nm², for the two new faces together.", "The slab's two sides differ, so its energy and stress are their means, and any pair of numbers is in the order of the terminations.", "The slab is bare and stoichiometric. A learned potential (PET-OMat) chose its cut and starting positions, from which r²SCAN relaxed it, with its middle held. A reconstruction may have been missed, and no other thickness was tried.", "The values leave out spin–orbit coupling."], "values": {"mean_surface_energy_J_per_m2": 1.34, "work_function_eV": [3.45, 4.46], "mean_tensile_surface_stress_averaged_over_directions_N_per_m": 0.8, "outer_atoms_move_out_from_slab_middle_A": [{"Mg": -0.07}, {"Pt": -0.17}]}, "structure": {"cell": {"a": 6.314, "c": 5.643}, "sites": [["Mg", "8h", 0.1829, 0.6829, 0], ["Pt", "4a", 0, 0, 0.25]], "relaxed_in": "r²SCAN", "starting_structure": "a calculated one from the Materials Project", "slab": {"atoms": 30, "thickness_A": 15.8, "surface_cell": {"a": 5.64, "b": 6.31, "gamma": 90.0}}}, "ground_state": {"method": "r²SCAN", "program": "dft", "energy_above_hull_meV_per_atom": 0, "magnetic_order": "none"}, "notes_on_the_results": {"notes": ["Another cut of this face gives 1.33 J/m²."]}, "run_times": {"this_property": ["The learned potential PET-OMat, first guess at the structure, which DFT may not use (6 atoms): 14 s on 4 vCPUs (Intel Xeon).", "The learned potential PET-OMat, screening and relaxations of candidate slabs, 3 runs (at most 112 atoms): from 39 s (1 face) to 1.7 min (12 faces) on 16 vCPUs, summing to 3.1 min.", "r²SCAN relaxation in a fixed cell (18 atoms, 49 k-points, cell with vacuum, 4 steps): 56 s on 4 vCPUs (AMD EPYC).", "r²SCAN relaxation in a fixed cell (36 atoms, 28 k-points, cell with vacuum, 4 steps): 4 s on one H100 GPU.", "r²SCAN relaxation in a fixed cell, 3 runs (cell with vacuum, 4 steps): from 27 s (24 atoms, 49 k-points) to 66 s (60 atoms, 21 k-points) on 16 vCPUs (AMD EPYC), summing to 2.3 min.", "r²SCAN single point, 5 runs: from 22 s (6 atoms, 1,815 k-points) to 2.7 min (12 atoms, 990 k-points) on 4 vCPUs, summing to 6.0 min.", "r²SCAN single point, 5 runs: from 35 s (30 atoms, 90 k-points, cell with vacuum) to 74 s (60 atoms, 50 k-points, cell with vacuum) on 16 vCPUs (AMD EPYC), summing to 4.0 min.", "Together these used 3.0 vCPU-hours and 4 s of an H100.", "These runs were for 5 cuts of its faces together."]}}